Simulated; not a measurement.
{"formula": "Pb2ZrTiO6", "space_group": "P4mm", "property": "point defect", "of": {"defect": "Al on Zr's site"}, "method": {"name": "HSE06 supercell at one k-point, with the atoms held where r²SCAN left them after a search in PBEsol, and corrected for its size", "program": "VASP 6.6.1, with our DFT code for the band gap and the permittivities, and pydefect 0.10.1 for the correction", "known_error": "Only two deep acceptors' levels were checked, which were 0.06 and 0.13 eV deeper than measured; it binds localised holes less deeply than our study in r²SCAN, by up to 2 eV in the widest gaps."}, "notes": ["Charges from +3 to −1 were calculated, in a supercell of 80 atoms whose images lie 11.3 Å apart. There, at one mean-value k-point, away from Γ, VASP relaxed 13 defect structures with PBEsol, and then, with r²SCAN, the best at each charge that the defect held. A relaxation stops, often at its first step in the second functional, once it is predicted to gain under 4 meV more in the first or 8 meV in the second, and that gain is counted. One that runs out of steps may have up to 50 meV left. The size correction (after Kumagai and Oba) uses a static permittivity of 20 to 161 by axis.", "This Al has no valence electron left to give once the defect's charge is −1, so at +1 the further holes are on the host's atoms, some of which may have formed a new bond. Only the nearest neighbours are listed, so longer bonds may be left out.", "In such a compound of Pb and Ti, HSE06's gap may be too wide as well as too narrow, and the levels' depths err with it.", "The remaining notes are on the crystal's structure and ground state.", "The gap in r²SCAN is typically 20 to 30% too narrow, by our tests.", "With spin–orbit coupling a gap in r²SCAN is usually too narrow, so it needn't be nearer the real one than the gap without."], "caution": "Some of these results are doubtful; see the notes after them.", "structure": {"cell": {"a": 5.646, "c": 4.324}, "sites": [["Pb", "2c", 0.5, 0, 0], ["Zr", "1a", 0, 0, 0.4384], ["Ti", "1b", 0.5, 0.5, 0.4486], ["O", "1a", 0, 0, 0.8948], ["O", "1b", 0.5, 0.5, 0.8516], ["O", "4d", 0.2584, 0.2584, 0.3537]], "relaxed_in": "r²SCAN", "starting_structure": "a calculated one from the Materials Project"}, "values": {"host_band_gap_eV": 3.47, "stable_charges": [1, -1], "transition_levels": [{"charges": "+1/-1", "above_valence_band_eV": 0.37, "below_conduction_band_eV": 3.11}]}, "ground_state": {"method": "r²SCAN", "program": "our DFT code", "energy_above_hull_meV_per_atom": 21, "magnetic_order": "none"}, "notes_on_the_results": {"notes": ["VASP then ran HSE06 on three of the defect's structures and on the perfect cell, with the atoms held. Those are the states that were stable in r²SCAN or might become so, and the hybrid hasn't tested any other charge. The valence-band top is the perfect cell's highest level, moved by r²SCAN's step from its k-point to the true top, and the gap of 3.5 eV is HSE06's by our DFT code. These values leave out spin–orbit coupling, which narrows the ground state's gap by 0.18 eV.", "As the Fermi level rises through the gap, the defect's charge goes from +1 to −1. (+1/−1) lies 0.37 eV above the valence-band top and 3.11 eV below the conduction-band bottom. It takes more than one electron at once (negative U), and there the charge 0 lies 0.22 eV higher.", "Counting from the valence-band top, the study from r²SCAN's energies, in the same gap, has (+1/0) unsettled at 0.10 eV; (0/−1) at 0.32 eV. That study's energy at a charge of 0 isn't plain r²SCAN's, whose self-interaction tends to spread a carrier. The trapped hole's energy is taken from its orbital, as calculated in the same structure without that carrier.", "At a charge of −1, it has 6 O at 1.84 to 2.40 Å, where Zr had 6 O at 1.97 to 2.35 Å. At a charge of +1, it has 6 O at 1.83 to 2.05 Å, where Zr had 6 O at 1.97 to 2.35 Å, and lies 0.5 Å off the site, and one O atom has moved 1.4 Å off its site.", "At a charge of +1, HSE06 leaves a force of 0.8 eV/Å, net of any in the perfect cell, on an atom, so that state might gain up to some tenths of an eV by relaxing. With self-interaction taken out, the study in r²SCAN traps a hole 0.32 eV from the valence-band top, at a charge of 0. Methods can differ by half an eV or more on such a carrier, even on one structure."]}, "run_times": {"this_property": ["Our DFT code, r²SCAN single point (10 atoms, 72 k-points): 4 s on 4 vCPUs (AMD EPYC 9R45).", "Our DFT code, HSE06 single point with band energies (10 atoms, 64 k-points, bands at 2 k-points): 24 s on 16 vCPUs (Intel Xeon 6975P-C).", "Our DFT code, r²SCAN single point with band energies (10 atoms, 175 k-points, bands at 4 k-points): 6 s on 4 vCPUs (AMD EPYC).", "Our DFT code, r²SCAN DFPT Γ-point phonons, permittivity and Born charges with their ground state (10 atoms, 72 k-points, further k-points of its own for the field's response): 61 s on 4 vCPUs (Intel Xeon 6975P-C).", "Our DFT code, r²SCAN DFPT Γ-point phonons with their ground state (10 atoms, 250 k-points): 62 s on 4 vCPUs (Intel Xeon 6975P-C).", "pydefect, finite-size charge corrections, 22 runs: 2 to 4 s each on 4 vCPUs, summing to 68 s.", "Its runs, timed or not, include those on the perfect crystal, and the semilocal search for the defect's structures."]}}